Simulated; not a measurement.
{"formula": "Y5MgIn3", "space_group": "P6_3/mcm", "property": "orbital make-up of the electronic states", "method": {"name": "r²SCAN, with Löwdin's projections of the states", "program": "our DFT code", "known_error": "In our tests on 61 crystals, our DFT code and VASP agreed within 0.05 eV on a centre and 1 point on a share nine times in ten, but another choice of orbitals often changes a share by 10 to 60% of itself, and typically moves a centre by 0.1 eV, or by 0.3 for an early metal's d and 0.7 for a metal's p."}, "notes": ["Our DFT code projects the states on free atoms' orbitals, made orthogonal by Löwdin's method, and our own script averages over energy, so counts and shares are approximate.", "A shell's centre is the mean energy of the middle 80% of its filled states, over all its element's atoms, and its marks are the means around their 10% and 90% points. Its count includes its share of the bonds, so a formally empty shell has one too.", "Energies are from the Fermi level, and states are counted down to −17 eV. A shell may have gaps between its marks, so its centre is a mean and needn't be a level. Weight in a distant band can pull a mark far out, and the centre too.", "Densities of states are of both spins, and are converged to about 5%, except beside narrow peaks and in dips. Those at the Fermi level are averaged over about 0.1 eV, so beside a steep edge they take in its tail.", "The rest of the states lies in shells that aren't named, such as most elements' outer s, or in no orbital, as between the atoms. Most metals' empty p shells aren't projected on, so their neighbours' counts and shares take in part of that weight.", "The d shell of Y is wide enough to take in part of the neighbours' states, so its weight in the filled states and at the Fermi level can be too high.", "These states are calculated without spin–orbit coupling, which would split In 5p."], "caution": "The crystal's structure or ground state is in some doubt; see the notes after the results.", "values": {"filled_shells": {"Y 4d": {"electrons_per_atom": 2.1, "centre_eV": -1.5, "lower_mark_eV": -4.6, "upper_mark_eV": -0.3}, "In 5s": {"electrons_per_atom": 1.2, "centre_eV": -5.68, "lower_mark_eV": -6.6, "upper_mark_eV": -3.8}, "In 5p": {"electrons_per_atom": 2.6, "centre_eV": -1.66, "lower_mark_eV": -3.5, "upper_mark_eV": -0.6}}, "states_at_the_fermi_level_per_eV_per_atom": 0.56, "mean_states_per_eV_per_atom_in_ranges_from_the_fermi_level": {"−1.5 to 0 eV": 0.83, "−0.3 to 0 eV": 0.54, "0 to 0.3 eV": 0.84, "0 to 1.5 eV": 0.81}, "shares_at_the_fermi_level_percent": {"Y 4d": 78, "In 5p": 14, "In 5s": 1, "the rest": 8}, "states_at_the_fermi_level_per_eV_per_atom_of_its_element": {"Y 4d": 0.78, "In 5s": 0.012, "In 5p": 0.23}}, "structure": {"cell": {"a": 9.284, "c": 6.649}, "sites": [["Y", "4d", "1/3", "2/3", 0], ["Y", "6g", 0.3004, 0, 0.25], ["Mg", "2b", 0, 0, 0], ["In", "6g", 0.6395, 0, 0.25]], "relaxed_in": "r²SCAN", "starting_structure": "a calculated one from the Open Quantum Materials Database"}, "ground_state": {"method": "r²SCAN", "program": "our DFT code", "energy_above_hull_meV_per_atom": 9, "magnetic_order": "ferromagnetic", "kind_of_order_is_decided_in_this_method": false}, "notes_on_the_results": {"notes": ["Within 1.5 eV of the Fermi level the density of states, per eV and atom and averaged over about 0.1 eV, is highest (1.20) at −0.80 eV. It stays above half of that from −1.78 to −0.53 eV, which reaches beyond those 1.5 eV. Within 1.5 eV of the Fermi level it is lowest (0.44) at −0.40 eV.", "The remaining notes are on the crystal's structure and ground state.", "The magnetic order is undecided, since the lowest states are too close to rank with confidence. DFT often gives a metal weak moments that the real one lacks, so this one's may not be real."]}, "run_times": {"this_property": ["Our DFT code, r²SCAN single point with density of states (18 atoms, 150 k-points, 640-point k-mesh for the density of states, spin-polarised): 70 s on 16 vCPUs (AMD EPYC)."]}}